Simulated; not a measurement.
{"title": "C₂H₅* → C₂H₅(g), at a surface Ga atom on GaAs(110)", "sort": "desorption of a radical", "process": "epitaxy on GaAs from the vapour, or its doping, pretreatment or contamination", "equation": "C₂H₅* → C₂H₅(g)", "surface": "GaAs(110): unreconstructed, and the face of cleavage rather than the usual one of growth. It is clean but for the reacting site. The site is two bonded surface atoms (Ga and As), of which the first bears C₂H₅ and the second nothing. The step takes place at the first of those two atoms. In the equation, * marks a group on the surface.", "series": [{"series": "desorption of a radical, as the reaction changes (crystal: GaAs; face: (110); cover of the other sites: none; other atom's group: nothing; at a surface Ga atom)", "what_changes": "the reaction", "here": "C₂H₅* → C₂H₅(g)"}, {"series": "desorption of a radical, as the face changes (reaction: C₂H₅* → C₂H₅(g); crystal: GaAs; cover of the other sites: none; other atom's group: nothing)", "what_changes": "the face", "here": "(110), at a surface Ga atom"}, {"series": "desorption of a radical, as the crystal changes (reaction: C₂H₅* → C₂H₅(g); face: (110); cover of the other sites: none; other atom's group: nothing)", "what_changes": "the crystal", "here": "GaAs, at a surface Ga atom"}], "method": {"slab": "The slab has 5 atomic layers, and was built at the bulk's r²SCAN+rVV10 lattice constants. Its lowest layer is held, as is the underside's ending of H. The top's reconstruction and cover were chosen, and weren't tested against others. For this record DFT relaxed all but the 24 held atoms of the slab's 79 (Ga₃₀As₃₀C₂H₁₇), in a periodic cell of 11.98 by 11.30 Å at 90° (1.35 nm²) that is 25 Å high.", "dft": "Plane-wave PAW DFT in our DFT code, with a cutoff of 510 eV (around which the plane waves fade out), a 2×2 mesh of k-points shifted from Γ by 0.5 and 0.5 of a step, Gaussian smearing of 0.02 eV and a dipole correction. Each gas is one molecule in a box, at the same cutoff. Structures were converged on r²SCAN+rVV10's own forces, to 0.03 eV/Å unless a doubt says otherwise, by our optimiser, in which a learned potential only chooses the next point. Each energy is then a single point with a search for lower electronic states, magnetic ones included. The values in HSE06-D3(BJ), rev-vdW-DF2, RPBE and ωB97M-V are such single points on r²SCAN+rVV10's structures, and not those methods' own minima or saddles. RPBE has no dispersion term, so can put a state that dispersion binds, as it does a large adsorbed molecule, far too high.", "search": "Where a state's sites or forms were searched, that was done with the potential PET-MAD (PET-MAD-S 1.6, learned from r²SCAN without spin), with D3(BJ) added. DFT relaxed the lowest few, and its lowest is given, passing over any that were seen to have split or swapped atoms. A lower form may exist.", "warnings": "The optimiser's points go through the program's interface for dynamics, which can warn of a trajectory's energy whenever the search jumps to an unrelated structure. A real change of electronic state at a given structure shows against its single point, and is then listed as a doubt."}, "known_errors": ["Too few measurements were found to check this sort of step. Against the measured barrier to methyl's desorption from GaAs(001), whose face and coverage needn't be ours, r²SCAN+rVV10 was 0.37 eV too low (19% of its size). On the same structures the error was 0.26 eV (13%) in HSE06-D3(BJ), 0.36 eV (18%) in rev-vdW-DF2, 0.74 eV (38%) in RPBE.", "On our structures, mostly of non-metals, VASP's single points repeated 133 of r²SCAN+rVV10's barriers to 0.008 eV on average (1% of their mean size), and 159 reaction energies to 0.012 eV (1%). A finer k-mesh moved such values by under 0.01 eV on average (under 1%), and by 0.17 eV at most.", "Energies are electronic ones, extrapolated to no smearing, with no zero-point, thermal or entropy terms and no spin–orbit coupling. They hold for this slab and coverage, and the slab's size wasn't varied for this case."], "values": [{"quantity": "desorption energy", "definition": "The energy that it takes to break the Ga–C bond and carry the radical to the gas, with the surface relaxed before and after. No path between the two was calculated.", "eV": {"r²SCAN+rVV10": 1.17, "HSE06-D3(BJ)": 1.26, "rev-vdW-DF2": 1.23, "RPBE": 0.71}, "agreement": "The slab's 3 methods with dispersion agree on the sign, and span 0.09 eV, or 8% of r²SCAN+rVV10's value. RPBE, without dispersion, has the same sign as r²SCAN+rVV10."}], "states": {"about": "All of these are r²SCAN+rVV10's, unless a key names another method. An atom's number is its place in the cell, and a bonded neighbour is any atom within about 1.3 times the sum of the covalent radii, which at a saddle can be a mere contact. Atoms' moments are Hirshfeld's. A slab's gap and edges are those of the whole thin slab at its k-points, surface states and underside included, so they aren't the material's own. Those points omit Γ, so they can overstate even the slab's gap, and serve only to compare states. Where a molecule has no bound empty level, its LUMO is a state of its box. The dipole is the whole cell's, and is positive where its positive end is on top.", "each": [{"state": "the surface before", "formula": "Ga₃₀As₃₀C₂H₁₇", "forms_relaxed_by_dft": 2, "bonded_neighbours_Å": {"Ga5": "C73 1.98, As2 2.45, As17 2.49, As3 2.55", "C73": "H78 1.09, H79 1.09, C74 1.53, Ga5 1.98"}, "bader_charges_e": {"Ga5": 0.91, "C73": -0.34}, "moments_muB": {"cell": 1.0, "As3": 0.6}, "gap_eV": {"r²SCAN+rVV10": 0.55, "HSE06-D3(BJ)": 0.95}, "band_edges_from_the_vacuum_eV": {"r²SCAN+rVV10": {"highest_filled": -5.36, "lowest_empty": -4.81}, "HSE06-D3(BJ)": {"highest_filled": -5.54, "lowest_empty": -4.6}}, "dipole_e_Å": -0.07, "positions_Å": "As2 3.96 1.11 15.51; As3 7.92 1.45 15.15; Ga5 5.75 2.78 15.42; As17 5.99 4.10 13.32; C73 5.96 3.78 17.11; C74 6.09 2.85 18.31; H78 6.83 4.44 17.02; H79 5.09 4.43 17.21"}, {"state": "the surface after", "formula": "Ga₃₀As₃₀H₁₂", "forms_relaxed_by_dft": 2, "bonded_neighbours_Å": {"Ga5": "As17 2.41, As2 2.42, As3 2.42"}, "bader_charges_e": {"Ga5": 0.68}, "gap_eV": {"r²SCAN+rVV10": 1.73, "HSE06-D3(BJ)": 2.11}, "band_edges_from_the_vacuum_eV": {"r²SCAN+rVV10": {"highest_filled": -5.48, "lowest_empty": -3.75}, "HSE06-D3(BJ)": {"highest_filled": -5.66, "lowest_empty": -3.54}}, "dipole_e_Å": -0.12, "positions_Å": "As2 3.99 1.15 15.49; As3 7.98 1.15 15.49; Ga5 5.98 2.34 14.82; As17 5.99 4.17 13.25"}, {"state": "C₂H₅ in the gas", "formula": "C₂H₅", "bonded_neighbours_Å": {"C1": "H6 1.08, H7 1.08, C2 1.48"}, "bader_charges_e": {"C1": -0.07}, "moments_muB": {"molecule": 1.0, "C1": 0.74}, "homo_lumo_gap_eV": {"r²SCAN+rVV10": 3.42, "HSE06-D3(BJ)": 4.01}}]}, "run_times": ["relaxations with the learned potential PET-MAD and D3(BJ), 2 runs (72 to 79 atoms): 19 to 32 s each on 8 vCPUs (AMD EPYC).", "r²SCAN+rVV10 relaxation in our DFT code, with the learned potential PET-MAD choosing the steps, 4 runs (72 to 79 atoms): 54 to 1,319 s each on 16 vCPUs (AMD EPYC, AMD EPYC 9755).", "r²SCAN+rVV10 single point in our DFT code, with a search for lower electronic states, 4 runs (72 to 79 atoms): 103 to 384 s each on 16 vCPUs (AMD EPYC, Intel Xeon).", "rev-vdW-DF2 single point in our DFT code, with a search for lower electronic states, 2 runs (72 to 79 atoms): 115 to 261 s each on 16 vCPUs (Intel Xeon).", "RPBE single point in our DFT code, with a search for lower electronic states, 2 runs (72 to 79 atoms): 56 to 136 s each on 16 vCPUs (AMD EPYC, Intel Xeon).", "HSE06-D3(BJ) single point in our DFT code, with a search for lower electronic states (79 atoms): 726 s on 32 vCPUs (Intel Xeon).", "HSE06-D3(BJ) single point in our DFT code, with a search for lower electronic states (72 atoms): 862 s on 16 vCPUs (Intel Xeon).", "ωB97M-V single point in our DFT code, with a search for lower electronic states (72 atoms): 2,926 s on 16 vCPUs (AMD EPYC).", "r²SCAN+rVV10 relaxation of a molecule in our DFT code, with the learned potential PET-MAD choosing the steps (7 atoms): 41 s on 8 vCPUs (AMD EPYC).", "r²SCAN+rVV10 single point of a molecule in our DFT code, with a search for lower electronic states (7 atoms): 25 s on 8 vCPUs (AMD EPYC).", "rev-vdW-DF2 single point of a molecule in our DFT code, with a search for lower electronic states (7 atoms): 16 s on 8 vCPUs (AMD EPYC).", "RPBE single point of a molecule in our DFT code, with a search for lower electronic states (7 atoms): 10 s on 8 vCPUs (AMD EPYC).", "HSE06-D3(BJ) single point of a molecule in our DFT code, with a search for lower electronic states (7 atoms): 13 s on 8 vCPUs (AMD EPYC).", "ωB97M-V single point of a molecule in our DFT code, with a search for lower electronic states (7 atoms): 29 s on 8 vCPUs (AMD EPYC)."]}